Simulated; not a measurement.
{"formula": "AgNiSbS3", "space_group": "P2_12_12_1", "property": "point defect", "of": {"defect": "Ag on Ni's site"}, "method": {"name": "r²SCAN supercell at one k-point, searched from several starting structures in PBEsol, corrected for its size, and set against HSE06's band edges", "program": "VASP 6.6.1, with our DFT code for the band edges and the permittivity, and pydefect 0.10.1 for the correction"}, "notes": ["Charges from +1 to −3 were calculated, in a supercell of 96 atoms whose images lie 12.8 Å apart. There, at one mean-value k-point, away from Γ, VASP relaxed 16 defect structures with PBEsol, and then, with r²SCAN, the best at each charge that the defect held. A relaxation stops, often at its first step in the second functional, once it is predicted to gain under 4 meV more in the first or 8 meV in the second, and that gain is counted. One that runs out of steps may have up to 50 meV left. The size correction (after Kumagai and Oba) uses a static permittivity of 15 to 21 by axis.", "Each charge's spin was chosen at a k-point that splits degenerate levels, and in PBEsol unless another came close there, so a higher one may be the true one. Only the nearest neighbours are listed, so longer bonds may be left out.", "The remaining notes are on the crystal's structure and ground state.", "r²SCAN puts Cu's and Ag's filled d levels too high, so such a compound's gap is typically 0.6 to 1.1 eV too narrow, and can close."], "caution": "Some of these results are doubtful; see the notes after them.", "values": {"host_band_gap_eV": 1.72, "stable_charges": null, "transition_levels": [{"charges": "+1/0", "above_valence_band_eV": null, "below_conduction_band_eV": null}, {"charges": "0/-1", "above_valence_band_eV": null, "below_conduction_band_eV": null}], "formation_energy_with_fermi_level_at_valence_band_top_eV": {"+1": null, "0": null, "-1": 1.49}, "formation_energy_with_fermi_level_in_mid_gap_eV": null, "growth_for_these_energies": {"favours_the_defect": "most", "chemical_potentials_from_elements_at_0_K_eV": {"Ag": 0.0, "Ni": -0.5}, "in_equilibrium_with": ["the phases into which the crystal would decompose, in its place", "elemental Ag", "solid NiS", "solid Ni₃S₄ from the Materials Project"]}, "opposite_growth": {"chemical_potentials_from_elements_at_0_K_eV": {"Ag": -0.03, "Ni": -0.5}, "in_equilibrium_with": ["the phases into which the crystal would decompose, in its place", "solid NiS", "solid AgSbS₂ from the Materials Project", "solid Ni₃S₄ from the Materials Project", "solid NiSbS from the Materials Project"], "adds_to_formation_energy_eV": 0.03}, "unpaired_electrons": {"+1": 0, "0": 1, "-1": 0}}, "structure": {"cell": {"a": 5.075, "b": 7.727, "c": 13.024}, "sites": [["Ag", "4a", 0.0277, 0.1283, 0.4399], ["Ni", "4a", 0.018, 0.6125, 0.7445], ["Sb", "4a", -0.0054, 0.1524, 0.1333], ["S", "4a", 0.1638, 0.1246, 0.911], ["S", "4a", 0.1952, 0.3563, 0.7097], ["S", "4a", 0.2126, 0.6047, 0.8942]], "relaxed_in": "r²SCAN", "starting_structure": "a calculated one from the Open Quantum Materials Database"}, "ground_state": {"method": "r²SCAN", "program": "our DFT code", "energy_above_hull_meV_per_atom": 33, "magnetic_order": "none"}, "notes_on_the_results": {"notes": ["Aligned by the mean electrostatic potential, HSE06's valence-band top lies 0.62 eV below r²SCAN's, and its conduction-band bottom 0.44 eV above r²SCAN's, whose gap is 0.67 eV with the supercell's settings. These values leave out spin–orbit coupling, which narrows the ground state's gap by 0.02 eV. Unless it is said below, a deep level stays put while those edges move, so its depth changes by that edge's shift.", "At a charge of −1, it has 4 S at 2.48 to 2.65 Å, where Ni had 4 S at 2.19 to 2.25 Å, and lies 0.3 Å off the site. At a charge of 0, with one unpaired electron and 62% of the atoms' spin on one Ag, three S and one Ni, it has 4 S at 2.44 to 2.53 Å, where Ni had 4 S at 2.19 to 2.25 Å. At a charge of +1, it has 4 S at 2.41 to 2.50 Å, where Ni had 4 S at 2.19 to 2.25 Å.", "These energies put the crystal 33 meV per atom above its competing phases of other formulas, so it is taken as level with them, which narrows the chemical potentials' range or fixes them.", "The following capture's numbers are only for information, and aren't settled, since the energy of one of its two charges isn't. At a charge of −1 the defect can capture a hole from the valence-band top, which frees 1.02 eV. The energy that the atoms then give to phonons is uncertain, since before they move the captured carrier may lie partly in a band, so it isn't given, and nor is what follows from it. Any error in HSE06's gap passes into these energies. Transitions within Ag's own d or f shells weren't calculated.", "Where Ag has a partly filled d or f shell, its levels are less sure, since r²SCAN misplaces such a shell. Not every starting structure settled in the search for a distortion that traps a hole at a charge of −1, so a lower state at a charge of 0 may have been missed.", "This method gives each carrier all of its band edge's move from r²SCAN to HSE06, or none of it, though a carrier may really take a part. Carriers that several atoms near the defect share are given none, which may leave the calculated state too low at a charge of +1 and 0. So the energy at a charge of +1 or 0 turns on that, and isn't settled. That leaves the list of stable charges and the levels (+1/0) and (0/−1) unsettled.", "These numbers aren't settled, and are only for information. The charges that came out stable are +1, 0 and −1. With the Fermi level at the valence-band top, the formation energy came out at −0.22 eV at a charge of +1 and 0.47 eV at 0. Counted from the valence-band top, the runs put the level (+1/0) at 0.69 eV and the level (0/−1) at 1.02 eV. In mid-gap the formation energy came out at 0.47 eV.", "With the Fermi level less than 0.23 eV below the conduction-band bottom its energy is below zero, so it would form until it had pushed the Fermi level back."], "on_the_method": {"known_error": "This sort of defect wasn't checked systematically, but donors' levels deeper than 0.1 eV were 0.4 eV from measured ones on average, and anion vacancies' 0.6 eV; formation energies were 0.5 eV off for Schottky and Frenkel pairs, nearly all in halides, and a like calculation of neutral oxygen vacancies was 0.8 eV off."}}, "run_times": {"this_property": ["Our DFT code, r²SCAN single point (24 atoms, 24 k-points): 36 s on 4 vCPUs (Intel Xeon).", "Our DFT code, HSE06 single point with band energies (24 atoms, 30 k-points, bands at 7 k-points): 3.8 min on 32 vCPUs (AMD EPYC).", "Our DFT code, r²SCAN single point with band energies (24 atoms, 48 k-points, bands at 4 k-points): 69 s on 4 vCPUs (Intel Xeon).", "Our DFT code, r²SCAN DFPT Γ-point phonons, permittivity and Born charges with their ground state (24 atoms, 80 k-points, further k-points of its own for the field's response): 9.6 min on 16 vCPUs (Intel Xeon).", "pydefect, finite-size charge corrections, 22 runs: 2 to 4 s each on 4 vCPUs, summing to 52 s.", "Its runs, timed or not, include those on the perfect crystal, and any on an element, but not those behind its hull of competing phases."]}}